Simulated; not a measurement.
{"material": "GaN with Zn on 16.7% of the cation sites and Ti on 16.7% of the cation sites, stress-free", "wanted": "its permittivity, stiffness and piezoelectric constants", "series": ["GaN with 8 X on cation sites and 8 Ti on cation sites, in a cell of 48 formula units, stress-free: the element X changes", "GaN with n Zn on cation sites and n Ti on cation sites, in a cell of 48 formula units, stress-free: the number n changes", "GaN with 8 Zn on cation sites and 8 X on cation sites, in a cell of 48 formula units, stress-free: the element X changes"], "method": "Plane-wave PAW DFT in our DFT code, at 0 K, in a neutral periodic cell of 48 formula units, Ga32Zn8Ti8N48, with a smooth cutoff centred at 570 eV (510 in HSE06). Structures were searched with the learned potential PET-MAD, and relaxed on the forces of r²SCAN+rVV10. The cations are in one fixed quasi-random arrangement. The cell's a and c are relaxed, and it keeps its hexagonal shape. Values in r²SCAN, PBEsol, LDA and HSE06 are each relaxed again in that functional, on its own lattice. Gaps are between the last filled and the first empty level on four k-points that include Γ, after a search for lower electronic states. Optical permittivities and Born charges are by perturbation theory, on k-points that our DFT code refines. The ions' harmonic response, the stiffness and the Berry phases are by finite differences on a shifted 2×2×2 k-mesh, and in HSE06 on those four points.", "definitions": "Permittivities are relative and at fixed strain, stiffnesses are at fixed field, and piezoelectric constants are the proper ones. All are those of one domain, with no part from moving walls, hopping defects or a change of phase. Axis 3 is c, from a cation to the anion that it bonds along c, and the tensors are averaged about it. d33f = e33/C33 and e31f = e31 − e33·C13/C33 are a clamped film's, kt² = e33²/(e33² + ε₀·ε33·C33), and the sound speed is the longitudinal one at open circuit. The effective polar frequency is that at which one vibration with all the Born charges' strength would give the ions' part of the permittivity. The shifts are means along axis 3, for a field or a strain along it, and linearity is tested only there. Coordinations are Hoppe's effective ones.", "known_errors": ["Mean errors of r²SCAN+rVV10 against measurements at room temperature, with marks that were set beforehand: undoped wurtzites' stiffness, 5% on 15 values (mark 10%); undoped wurtzites' piezoelectric constants, 17% on 6 values (mark 20%); undoped wurtzites' static permittivity, 8% on 5 values (mark 15%); d33 in wurtzite alloys other than AlScN, 57% on 4 values (mark 30%), which misses; their gain in d33, 37% on 6 changes with doping (mark 50%); wurtzites' optical permittivity, 12% on 11 values (mark 10%) and 37% on 5 changes with doping (mark 50%), which misses.", "For GaN alone, the sizes were off by these amounts: static permittivity +0 to +1% (2 values); stiffness −2 to +5% (5 values); optical permittivity +1% (1 value).", "Most alloys' measured values are films' or resonators', and laboratories differ by up to about half, so that error may not all be the method's. Strained films, GaN's piezoelectric constants and hosts other than AlN, GaN and ZnO weren't checked against measurements.", "Against denser k-meshes, in three alloys, the semilocal permittivities, stiffnesses and e33 moved by 0.2% at most, and the shears' e by under 2%.", "In 8 polar cells VASP, along our DFT code's patterns of shifts, differed on average by 12.6% in the ions' part of ε33, 1.2% in e33 and 0.3% in C33.", "In 12 nitride alloys, the standard deviation between two or three quasi-random arrangements was 0 to 8% in e33, 1 to 12% in d33f and 0 to 5% in ε33."], "phases": {"wurtzite": {"static_permittivity_33": {"r²SCAN+rVV10": 13.14, "r²SCAN": 13.27, "PBEsol": 14.15, "LDA": 13.66, "HSE06": 12.81}, "static_permittivity_11": {"r²SCAN+rVV10": 11.36, "r²SCAN": 11.45, "PBEsol": 12.13, "LDA": 11.75, "HSE06": 11.02}, "optical_permittivity_33": {"r²SCAN+rVV10": 6.41, "r²SCAN": 6.39, "PBEsol": 7.07, "LDA": 6.97, "HSE06": 5.83}, "optical_permittivity_11": {"r²SCAN+rVV10": 6.17, "r²SCAN": 6.15, "PBEsol": 6.77, "LDA": 6.66, "HSE06": 5.65}, "e33_C_per_m2": {"r²SCAN+rVV10": 0.97, "r²SCAN": 0.89, "PBEsol": 0.96, "LDA": 1.05, "HSE06": 0.88}, "e31_C_per_m2": {"r²SCAN+rVV10": -0.42, "r²SCAN": -0.38, "PBEsol": -0.42, "LDA": -0.46, "HSE06": -0.37}, "e15_C_per_m2": {"r²SCAN+rVV10": -0.23, "r²SCAN": -0.2, "PBEsol": -0.22, "LDA": -0.24, "HSE06": -0.19}, "d33_pm_per_V": {"r²SCAN+rVV10": 4.5, "r²SCAN": 4.1, "PBEsol": 4.8, "LDA": 4.9, "HSE06": 4.0}, "d31_pm_per_V": {"r²SCAN+rVV10": -2.1, "r²SCAN": -1.9, "PBEsol": -2.2, "LDA": -2.3, "HSE06": -1.8}, "d15_pm_per_V": {"r²SCAN+rVV10": -2.9, "r²SCAN": -2.4, "PBEsol": -2.9, "LDA": -3.1, "HSE06": -2.3}, "d33f_pm_per_V": {"r²SCAN+rVV10": 3.03, "r²SCAN": 2.8, "PBEsol": 3.17, "LDA": 3.23, "HSE06": 2.77}, "e31f_C_per_m2": {"r²SCAN+rVV10": -0.76, "r²SCAN": -0.69, "PBEsol": -0.77, "LDA": -0.85, "HSE06": -0.67}, "thickness_coupling_kt2_percent": {"r²SCAN+rVV10": 2.5, "r²SCAN": 2.1, "PBEsol": 2.4, "LDA": 2.7, "HSE06": 2.1}, "C33_GPa": {"r²SCAN+rVV10": 320, "r²SCAN": 318, "PBEsol": 304, "LDA": 324, "HSE06": 319}, "C11_GPa": {"r²SCAN+rVV10": 314, "r²SCAN": 312, "PBEsol": 298, "LDA": 317, "HSE06": 317}, "C12_GPa": {"r²SCAN+rVV10": 139, "r²SCAN": 134, "PBEsol": 132, "LDA": 143, "HSE06": 134}, "C13_GPa": {"r²SCAN+rVV10": 114, "r²SCAN": 110, "PBEsol": 110, "LDA": 120, "HSE06": 110}, "C44_GPa": {"r²SCAN+rVV10": 79, "r²SCAN": 80, "PBEsol": 74, "LDA": 78, "HSE06": 83}, "sound_speed_along_c_km_per_s": {"r²SCAN+rVV10": 7.59, "r²SCAN": 7.57, "PBEsol": 7.4, "LDA": 7.54, "HSE06": 7.58}, "gap_eV": {"r²SCAN+rVV10": 1.57, "r²SCAN": 1.59, "PBEsol": 1.32, "LDA": 1.27, "HSE06": 2.61}, "lattice_constants_A": {"r²SCAN+rVV10": [3.209, 5.182], "r²SCAN": [3.217, 5.194], "PBEsol": [3.211, 5.187], "LDA": [3.181, 5.14], "HSE06": [3.218, 5.187]}, "what_explains_them_in_r²SCAN+rVV10": {"c_over_a": 1.615, "mean_u": 0.3787, "least_and_most_buckling_of_a_column_A": [0.56, 0.68], "volume_per_cation_site_A3": 23.11, "density_g_per_cm3": 5.702, "by_element": {"Ga": {"coordination": 3.9, "bond_A": 1.944, "bader_charge_e": 1.66, "born_charge_11_33_e": [2.75, 2.87], "shift_against_N_pm_per_MV_per_cm": 0.29, "shift_against_N_pm_per_percent_of_strain": 0.89}, "Zn": {"coordination": 3.9, "bond_A": 2.022, "bader_charge_e": 1.12, "born_charge_11_33_e": [1.92, 2.08], "shift_against_N_pm_per_MV_per_cm": 0.32, "shift_against_N_pm_per_percent_of_strain": 1.02}, "Ti": {"coordination": 3.9, "bond_A": 1.925, "bader_charge_e": 2.04, "born_charge_11_33_e": [3.58, 3.92], "shift_against_N_pm_per_MV_per_cm": 0.28, "shift_against_N_pm_per_percent_of_strain": 1.41}, "N": {"coordination": 3.9, "bond_A": 1.952, "bader_charge_e": -1.64, "born_charge_11_33_e": [-2.75, -2.91]}}, "largest_shear_stress_that_the_held_shape_leaves_GPa": 0.3, "effective_polar_frequency_11_33_per_cm": [533, 494], "ions'_part_of_the_permittivity_33": {"linear": 6.73, "between fields of ±1 MV/cm": 6.73}, "with_the_ions_clamped": {"e33_C_per_m2": -1.03, "C33_GPa": 417}, "ions'_part_of_e33_C_per_m2": {"linear": 2.0, "between strains of ±0.5%": 2.0}}}}, "changes": {"from": "GaN, stress-free", "the wurtzite phase's static permittivity along c": {"r²SCAN+rVV10": 2.6, "r²SCAN": 2.64, "PBEsol": 2.96, "LDA": 2.96, "HSE06": 2.53, "methods_agree_on_the_sign": "yes"}, "the wurtzite phase's e33, in C/m²": {"r²SCAN+rVV10": 0.18, "r²SCAN": 0.16, "PBEsol": 0.21, "LDA": 0.24, "HSE06": 0.11, "methods_agree_on_the_sign": "yes"}, "the wurtzite phase's d33 with its plane clamped, in pm/V": {"r²SCAN+rVV10": 1.07, "r²SCAN": 0.98, "PBEsol": 1.21, "LDA": 1.25, "HSE06": 0.85, "methods_agree_on_the_sign": "yes"}, "the wurtzite phase's thickness coupling kt², in %": {"r²SCAN+rVV10": 0.9, "r²SCAN": 0.7, "PBEsol": 0.9, "LDA": 1.0, "HSE06": 0.5, "methods_agree_on_the_sign": "yes"}, "the wurtzite phase's C33, in GPa": {"r²SCAN+rVV10": -84, "r²SCAN": -81, "PBEsol": -78, "LDA": -85, "HSE06": -82, "methods_agree_on_the_sign": "yes"}}, "r²SCAN+rVV10_structure_of_the_wurtzite_phase": {"cell_A": [[9.628, 0.0, 0.0], [0.0, 11.118, 0.0], [0.0, 0.0, 10.364]], "fractional_positions": {"Ga": "0.9961 0.9999 0.9990; 0.1674 0.2463 0.0024; 0.0041 0.1648 0.2514; 0.9979 0.0015 0.5037; 0.1688 0.2465 0.5047; 0.0013 0.1672 0.7503; 0.1667 0.4132 0.7468; 0.9967 0.6690 0.2532; 0.1666 0.9233 0.2512; 0.0008 0.4985 0.5055; 0.9955 0.6675 0.7457; 0.1680 0.9219 0.7488; 0.3305 0.1648 0.2517; 0.4994 0.4116 0.2520; 0.4992 0.2449 0.5054; 0.3334 0.5003 0.9990; 0.5032 0.7530 0.9912; 0.5007 0.9242 0.2529; 0.5061 0.7563 0.5034; 0.4986 0.9167 0.7512; 0.8335 0.2452 0.9972; 0.6652 0.1632 0.2519; 0.6657 0.9998 0.5020; 0.8337 0.2455 0.5026; 0.6645 0.1655 0.7474; 0.8305 0.4148 0.7469; 0.6634 0.4997 0.9947; 0.8315 0.9218 0.2526; 0.6678 0.4988 0.5040; 0.8327 0.7542 0.5030; 0.6661 0.6665 0.7503; 0.8327 0.9193 0.7534", "Zn": "0.1687 0.4121 0.2533; 0.3384 0.9989 0.9993; 0.3369 0.0025 0.5045; 0.3353 0.1636 0.7492; 0.5009 0.4138 0.7474; 0.3350 0.6690 0.7469; 0.6662 0.9974 0.9986; 0.8274 0.7557 0.9980", "Ti": "0.9999 0.4998 0.9963; 0.1645 0.7530 0.9956; 0.1664 0.7533 0.5003; 0.4986 0.2483 0.9958; 0.3349 0.6673 0.2425; 0.3329 0.4981 0.5011; 0.8362 0.4139 0.2483; 0.6693 0.6676 0.2475", "N": "0.9987 0.9999 0.1891; 0.1654 0.2459 0.1881; 0.0004 0.1666 0.4388; 0.1671 0.4189 0.4471; 0.9994 0.0021 0.6895; 0.1606 0.2516 0.6895; 0.0008 0.1676 0.9397; 0.1653 0.4177 0.9404; 0.9933 0.5042 0.1847; 0.1643 0.7498 0.1888; 0.0002 0.6655 0.4413; 0.1562 0.9106 0.4379; 0.9980 0.5001 0.6924; 0.1568 0.7536 0.6820; 0.0056 0.6607 0.9366; 0.1597 0.9116 0.9386; 0.3328 0.9986 0.1958; 0.5008 0.2493 0.1881; 0.3330 0.1734 0.4367; 0.5024 0.4169 0.4393; 0.3330 0.9926 0.6934; 0.5059 0.2471 0.6866; 0.3350 0.1736 0.9469; 0.4970 0.4169 0.9478; 0.3408 0.5048 0.1911; 0.5023 0.7494 0.1903; 0.3354 0.6679 0.4320; 0.5068 0.9140 0.4369; 0.3258 0.4984 0.6797; 0.5065 0.7499 0.6858; 0.3290 0.6680 0.9493; 0.5010 0.9109 0.9355; 0.6674 0.0011 0.1942; 0.8340 0.2509 0.1894; 0.6681 0.1673 0.4386; 0.8359 0.4157 0.4346; 0.6680 0.9997 0.6884; 0.8341 0.2500 0.6894; 0.6665 0.1744 0.9365; 0.8342 0.4167 0.9409; 0.6700 0.4979 0.1912; 0.8312 0.7509 0.1988; 0.6699 0.6648 0.4334; 0.8342 0.9176 0.4409; 0.6736 0.5034 0.6872; 0.8323 0.7514 0.6893; 0.6624 0.6612 0.9391; 0.8390 0.9197 0.9361"}}, "run_times": ["one phase's search with PET-MAD, and its r²SCAN+rVV10 relaxations in our DFT code, 2 runs (96 atoms): 137 to 184 s each on 8 vCPUs (AMD EPYC).", "r²SCAN+rVV10 relaxations and responses to fields and strains, for 1 phase, in our DFT code (96 atoms): 107 s on one H200.", "the phases relaxed again in r²SCAN, in our DFT code, with steps from PET-MAD (96 atoms): 56 s on 8 vCPUs (AMD EPYC).", "r²SCAN relaxations and responses to fields and strains, for 1 phase, in our DFT code (96 atoms): 69 s on one H200.", "the phases relaxed again in PBEsol, in our DFT code, with steps from PET-MAD (96 atoms): 51 s on 8 vCPUs (AMD EPYC).", "PBEsol relaxations and responses to fields and strains, for 1 phase, in our DFT code (96 atoms): 74 s on one H200.", "the phases relaxed again in LDA, in our DFT code, with steps from PET-MAD (96 atoms): 48 s on 8 vCPUs (AMD EPYC).", "LDA relaxations and responses to fields and strains, for 1 phase, in our DFT code (96 atoms): 60 s on one H200.", "HSE06 relaxations and responses to fields and strains, for 1 phase, in our DFT code (96 atoms): 207 s on one H200."]}